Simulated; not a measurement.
{"material": "amorphous Al₀.₆Ti₀.₄O₁.₇ on 4H-SiC", "family": "amorphous insulators on GaN and silicon carbide", "design": {"channel": "4H-SiC", "host": "Al", "guest": "Ti", "share": 0.4, "nitrogen": 0}, "what": "one periodic stack of amorphous Al₀.₆Ti₀.₄O₁.₇ and 4H-SiC(0001), with two interfaces", "formula": "Al24Ti16C120H24O80Si120", "method": "Quenched from the melt with the learned potential PET-MAD, and partly relaxed in r²SCAN with the channel's inner planes held. The barriers use this stack's line-up, HSE06 edges for the channel, and dielectric-dependent PBE0 edges for the vibrating glass. The channel is two mirrored halves, whose backs are capped with hydrogen and face each other across a gap.", "check_against_measurements": {"summary": "Barriers for holes were compared with 18 photoemission values from three groups, mostly of simple oxides on GaN. A change of insulator within one group's values was 0.63 eV off, against 1.03 eV for predicting no change, but among the metal oxides alone it was hardly better than predicting no change. Barriers for electrons failed the same check (1.6 eV off, no better than no change), and oxynitrides, the interface's own dipole and the other properties are unchecked.", "properties": {"barrier for holes": {"bar": "missed, with an error in a change of 0.63 eV, where 0.5 was allowed and predicting no change gives 1.03", "least_change_taken_as_resolved": "0.65 eV"}}, "failed": {"barrier for electrons": "an error in a change of 1.63 eV, against a bar of 0.50 and 1.60 for predicting no change"}}, "known_limit": "Against 12 measured cases on GaN and SiC, ten of this method's conduction edges were within about 0.8 eV, as often high as low. MgO's was about 3 eV too low, and that of an oxide of Al and Ti 1.5 eV too high. So a change in the barrier for electrons between insulators was no better than predicting none.", "caveats": ["By our own rule, a cell is partly crystallised if its cations' strongest Bragg peak is over half a perfect crystal's. Glassy ones have 0.15 to 0.4 of it, and some lie between.", "The hybrid's gaps of these glasses can miss those of real films by about 2 eV either way. Silica's is 9.9 eV against a measured 8.9 (Afanas'ev and Stesmans, 2000), and MgO's barriers on GaN are 2.3 eV for holes and 0.1 for electrons, against a measured 1.2 and 2.8 (Supardan and colleagues, 2019)."], "why_null": "On GaN, this method put the conduction edge about 3 eV too low for MgO, and 1.5 eV too high for an oxide of Al and Ti, so it gives no barrier for electrons for insulators like those.", "against_photoemission": "This very pair wasn't compared. In the check's Al₂O₃ on 4H-SiC, the insulator's conduction edge over the channel's valence edge is 0.82 eV below one group's measured value, and the barrier for holes is 0.71 eV above one group's measured value. This design may miss by another amount.", "quench_ps": 13.8, "partly_crystallised": false, "strongest_bragg_peak_of_the_cations": 0.27, "barriers_ev": {"electrons": null, "holes": 2.919}, "r2scan_gap_at_one_k_point_ev": 0.749, "largest_force_left_ev_angstrom": 0.084, "structure_from_learned_potential": {"lattice_angstrom": [[9.228, 5.328, 0.0], [-9.228, 5.328, 0.0], [0.0, 0.0, 44.579]], "sites_fractional": [["Si", 0.9964, 0.4988, 0.6143], ["Si", 0.1658, 0.8287, 0.6164], ["Si", 0.0029, 0.0049, 0.6157], ["Si", 0.1691, 0.3345, 0.6144], ["Si", 0.3323, 0.6654, 0.6134], ["Si", 0.3312, 0.1694, 0.6156], ["Si", 0.4981, 0.5001, 0.6135], ["Si", 0.6673, 0.8344, 0.6148], ["Si", 0.4991, 0.9947, 0.6167], ["Si", 0.6625, 0.3328, 0.6147], ["Si", 0.8297, 0.6649, 0.6161], ["Si", 0.8323, 0.1662, 0.6144], ["C", 0.1648, 0.6644, 0.6004], ["C", 0.3321, 0.9997, 0.603], ["C", 0.1676, 0.1682, 0.5999], ["C", 0.3335, 0.5007, 0.5997], ["C", 0.4997, 0.8317, 0.6003], ["C", 0.4979, 0.3331, 0.6003], ["C", 0.6664, 0.6669, 0.6009], ["C", 0.8335, 0.9997, 0.6007], ["C", 0.6634, 0.1656, 0.6014], ["C", 0.8306, 0.4993, 0.6009], ["C", 0.999, 0.8322, 0.6028], ["C", 0.0006, 0.3343, 0.601], ["Si", 0.1662, 0.6663, 0.5582], ["Si", 0.333, 0.9999, 0.5594], ["Si", 0.1669, 0.1668, 0.5582], ["Si", 0.3334, 0.5, 0.5578], ["Si", 0.5002, 0.8333, 0.5583], ["Si", 0.4993, 0.3329, 0.5581], ["Si", 0.6669, 0.6669, 0.5584], ["Si", 0.8334, 0.9998, 0.5585], ["Si", 0.6655, 0.1662, 0.5588], ["Si", 0.8328, 0.5, 0.5584], ["Si", 0.9998, 0.8331, 0.5593], ["Si", 0.0003, 0.3336, 0.5584], ["C", 0.1667, 0.5, 0.5443], ["C", 0.3333, 0.8333, 0.5443], ["C", 0.1667, 1.0, 0.5443], ["C", 0.3333, 0.3333, 0.5443], ["C", 0.5, 0.6667, 0.5443], ["C", 0.5, 0.1667, 0.5443], ["C", 0.6667, 0.5, 0.5443], ["C", 0.8333, 0.8333, 0.5443], ["C", 0.6667, 1.0, 0.5443], ["C", 0.8333, 0.3333, 0.5443], ["C", 0.0, 0.6667, 0.5443], ["C", 0.0, 0.1667, 0.5443], ["Si", 0.1667, 0.5, 0.5018], ["Si", 0.3333, 0.8333, 0.5018], ["Si", 0.1667, 1.0, 0.5018], ["Si", 0.3333, 0.3333, 0.5018], ["Si", 0.5, 0.6667, 0.5018], ["Si", 0.5, 0.1667, 0.5018], ["Si", 0.6667, 0.5, 0.5018], ["Si", 0.8333, 0.8333, 0.5018], ["Si", 0.6667, 1.0, 0.5018], ["Si", 0.8333, 0.3333, 0.5018], ["Si", 0.0, 0.6667, 0.5018], ["Si", 0.0, 0.1667, 0.5018], ["C", 0.1667, 0.6667, 0.4876], ["C", 0.3333, 0.0, 0.4876], ["C", 0.1667, 0.1667, 0.4876], ["C", 0.3333, 0.5, 0.4876], ["C", 0.5, 0.8333, 0.4876], ["C", 0.5, 0.3333, 0.4876], ["C", 0.6667, 0.6667, 0.4876], ["C", 0.8333, 0.0, 0.4876], ["C", 0.6667, 0.1667, 0.4876], ["C", 0.8333, 0.5, 0.4876], ["C", 0.0, 0.8333, 0.4876], ["C", 0.0, 0.3333, 0.4876], ["Si", 0.1667, 0.6667, 0.4453], ["Si", 0.3333, 0.0, 0.4453], ["Si", 0.1667, 0.1667, 0.4453], ["Si", 0.3333, 0.5, 0.4453], ["Si", 0.5, 0.8333, 0.4453], ["Si", 0.5, 0.3333, 0.4453], ["Si", 0.6667, 0.6667, 0.4453], ["Si", 0.8333, 0.0, 0.4453], ["Si", 0.6667, 0.1667, 0.4453], ["Si", 0.8333, 0.5, 0.4453], ["Si", 0.0, 0.8333, 0.4453], ["Si", 0.0, 0.3333, 0.4453], ["C", 1.0, 0.5, 0.4313], ["C", 0.1667, 0.8333, 0.4313], ["C", 0.0, 0.0, 0.4313], ["C", 0.1667, 0.3333, 0.4313], ["C", 0.3333, 0.6667, 0.4313], ["C", 0.3333, 0.1667, 0.4313], ["C", 0.5, 0.5, 0.4313], ["C", 0.6667, 0.8333, 0.4313], ["C", 0.5, 1.0, 0.4313], ["C", 0.6667, 0.3333, 0.4313], ["C", 0.8333, 0.6667, 0.4313], ["C", 0.8333, 0.1667, 0.4313], ["Si", 1.0, 0.5, 0.3888], ["Si", 0.1667, 0.8333, 0.3888], ["Si", 0.0, 0.0, 0.3888], ["Si", 0.1667, 0.3333, 0.3888], ["Si", 0.3333, 0.6667, 0.3888], ["Si", 0.3333, 0.1667, 0.3888], ["Si", 0.5, 0.5, 0.3888], ["Si", 0.6667, 0.8333, 0.3888], ["Si", 0.5, 1.0, 0.3888], ["Si", 0.6667, 0.3333, 0.3888], ["Si", 0.8333, 0.6667, 0.3888], ["Si", 0.8333, 0.1667, 0.3888], ["C", 0.1667, 0.6667, 0.3747], ["C", 0.3333, 0.0, 0.3747], ["C", 0.1667, 0.1667, 0.3747], ["C", 0.3333, 0.5, 0.3747], ["C", 0.5, 0.8333, 0.3747], ["C", 0.5, 0.3333, 0.3747], ["C", 0.6667, 0.6667, 0.3747], ["C", 0.8333, 0.0, 0.3747], ["C", 0.6667, 0.1667, 0.3747], ["C", 0.8333, 0.5, 0.3747], ["C", 0.0, 0.8333, 0.3747], ["C", 0.0, 0.3333, 0.3747], ["H", 0.1667, 0.6667, 0.3507], ["H", 0.3333, 0.0, 0.3507], ["H", 0.1667, 0.1667, 0.3507], ["H", 0.3333, 0.5, 0.3507], ["H", 0.5, 0.8333, 0.3507], ["H", 0.5, 0.3333, 0.3507], ["H", 0.6667, 0.6667, 0.3507], ["H", 0.8333, 0.0, 0.3507], ["H", 0.6667, 0.1667, 0.3507], ["H", 0.8333, 0.5, 0.3507], ["H", 0.0, 0.8333, 0.3507], ["H", 0.0, 0.3333, 0.3507], ["Si", 0.0033, 0.5098, 0.9992], ["Si", 0.1741, 0.8429, 0.9986], ["Si", 0.0039, 0.0085, 0.0006], ["Si", 0.1653, 0.3355, 0.002], ["Si", 0.3314, 0.6688, 0.9984], ["Si", 0.3344, 0.1741, 0.0011], ["Si", 0.5017, 0.5085, 0.9994], ["Si", 0.6742, 0.842, 0.9975], ["Si", 0.5032, 0.0133, 0.9984], ["Si", 0.6721, 0.343, 0.0018], ["Si", 0.8351, 0.6701, 0.9989], ["Si", 0.8283, 0.169, 0.9984], ["C", 0.17, 0.674, 0.0135], ["C", 0.3365, 0.0073, 0.0142], ["C", 0.168, 0.1715, 0.0156], ["C", 0.3328, 0.505, 0.0145], ["C", 0.5015, 0.8395, 0.0106], ["C", 0.5026, 0.3409, 0.0139], ["C", 0.6694, 0.6736, 0.0133], ["C", 0.8359, 0.0068, 0.014], ["C", 0.6675, 0.1726, 0.0148], ["C", 0.8379, 0.5071, 0.0152], ["C", 0.0039, 0.8393, 0.0126], ["C", 0.9977, 0.3375, 0.0129], ["Si", 0.1673, 0.668, 0.056], ["Si", 0.334, 0.0009, 0.0563], ["Si", 0.1666, 0.1671, 0.0572], ["Si", 0.3334, 0.5014, 0.0565], ["Si", 0.5003, 0.8343, 0.055], ["Si", 0.5005, 0.3348, 0.0564], ["Si", 0.6673, 0.6681, 0.0557], ["Si", 0.8335, 0.001, 0.0561], ["Si", 0.6667, 0.1672, 0.0565], ["Si", 0.8344, 0.5013, 0.0567], ["Si", 0.0006, 0.834, 0.0557], ["Si", 0.9988, 0.3338, 0.0559], ["C", 0.1667, 0.5, 0.0705], ["C", 0.3333, 0.8333, 0.0705], ["C", 0.1667, 1.0, 0.0705], ["C", 0.3333, 0.3333, 0.0705], ["C", 0.5, 0.6667, 0.0705], ["C", 0.5, 0.1667, 0.0705], ["C", 0.6667, 0.5, 0.0705], ["C", 0.8333, 0.8333, 0.0705], ["C", 0.6667, 1.0, 0.0705], ["C", 0.8333, 0.3333, 0.0705], ["C", 0.0, 0.6667, 0.0705], ["C", 0.0, 0.1667, 0.0705], ["Si", 0.1667, 0.5, 0.113], ["Si", 0.3333, 0.8333, 0.113], ["Si", 0.1667, 1.0, 0.113], ["Si", 0.3333, 0.3333, 0.113], ["Si", 0.5, 0.6667, 0.113], ["Si", 0.5, 0.1667, 0.113], ["Si", 0.6667, 0.5, 0.113], ["Si", 0.8333, 0.8333, 0.113], ["Si", 0.6667, 1.0, 0.113], ["Si", 0.8333, 0.3333, 0.113], ["Si", 0.0, 0.6667, 0.113], ["Si", 0.0, 0.1667, 0.113], ["C", 0.1667, 0.6667, 0.1271], ["C", 0.3333, 0.0, 0.1271], ["C", 0.1667, 0.1667, 0.1271], ["C", 0.3333, 0.5, 0.1271], ["C", 0.5, 0.8333, 0.1271], ["C", 0.5, 0.3333, 0.1271], ["C", 0.6667, 0.6667, 0.1271], ["C", 0.8333, 0.0, 0.1271], ["C", 0.6667, 0.1667, 0.1271], ["C", 0.8333, 0.5, 0.1271], ["C", 0.0, 0.8333, 0.1271], ["C", 0.0, 0.3333, 0.1271], ["Si", 0.1667, 0.6667, 0.1695], ["Si", 0.3333, 0.0, 0.1695], ["Si", 0.1667, 0.1667, 0.1695], ["Si", 0.3333, 0.5, 0.1695], ["Si", 0.5, 0.8333, 0.1695], ["Si", 0.5, 0.3333, 0.1695], ["Si", 0.6667, 0.6667, 0.1695], ["Si", 0.8333, 0.0, 0.1695], ["Si", 0.6667, 0.1667, 0.1695], ["Si", 0.8333, 0.5, 0.1695], ["Si", 0.0, 0.8333, 0.1695], ["Si", 0.0, 0.3333, 0.1695], ["C", 1.0, 0.5, 0.1834], ["C", 0.1667, 0.8333, 0.1834], ["C", 0.0, 0.0, 0.1834], ["C", 0.1667, 0.3333, 0.1834], ["C", 0.3333, 0.6667, 0.1834], ["C", 0.3333, 0.1667, 0.1834], ["C", 0.5, 0.5, 0.1834], ["C", 0.6667, 0.8333, 0.1834], ["C", 0.5, 1.0, 0.1834], ["C", 0.6667, 0.3333, 0.1834], ["C", 0.8333, 0.6667, 0.1834], ["C", 0.8333, 0.1667, 0.1834], ["Si", 1.0, 0.5, 0.2259], ["Si", 0.1667, 0.8333, 0.2259], ["Si", 0.0, 0.0, 0.2259], ["Si", 0.1667, 0.3333, 0.2259], ["Si", 0.3333, 0.6667, 0.2259], ["Si", 0.3333, 0.1667, 0.2259], ["Si", 0.5, 0.5, 0.2259], ["Si", 0.6667, 0.8333, 0.2259], ["Si", 0.5, 1.0, 0.2259], ["Si", 0.6667, 0.3333, 0.2259], ["Si", 0.8333, 0.6667, 0.2259], ["Si", 0.8333, 0.1667, 0.2259], ["C", 0.1667, 0.6667, 0.2401], ["C", 0.3333, 0.0, 0.2401], ["C", 0.1667, 0.1667, 0.2401], ["C", 0.3333, 0.5, 0.2401], ["C", 0.5, 0.8333, 0.2401], ["C", 0.5, 0.3333, 0.2401], ["C", 0.6667, 0.6667, 0.2401], ["C", 0.8333, 0.0, 0.2401], ["C", 0.6667, 0.1667, 0.2401], ["C", 0.8333, 0.5, 0.2401], ["C", 0.0, 0.8333, 0.2401], ["C", 0.0, 0.3333, 0.2401], ["H", 0.1667, 0.6667, 0.2641], ["H", 0.3333, 0.0, 0.2641], ["H", 0.1667, 0.1667, 0.2641], ["H", 0.3333, 0.5, 0.2641], ["H", 0.5, 0.8333, 0.2641], ["H", 0.5, 0.3333, 0.2641], ["H", 0.6667, 0.6667, 0.2641], ["H", 0.8333, 0.0, 0.2641], ["H", 0.6667, 0.1667, 0.2641], ["H", 0.8333, 0.5, 0.2641], ["H", 0.0, 0.8333, 0.2641], ["H", 0.0, 0.3333, 0.2641], ["O", 0.7088, 0.5164, 0.9122], ["Al", 0.3111, 0.3688, 0.8792], ["O", 0.7232, 0.3622, 0.8629], ["O", 0.7917, 0.3103, 0.6997], ["O", 0.3359, 0.1961, 0.6528], ["O", 0.0178, 0.2091, 0.6985], ["O", 0.71, 0.5691, 0.8115], ["O", 0.7014, 0.8618, 0.9617], ["O", 0.8588, 0.2122, 0.8663], ["O", 0.5524, 0.0654, 0.8534], ["O", 0.866, 0.6736, 0.8597], ["O", 0.5262, 0.194, 0.9141], ["Ti", 0.8529, 0.5423, 0.8314], ["Al", 0.325, 0.4873, 0.9474], ["Ti", 0.1751, 0.6959, 0.9305], ["O", 0.7858, 0.3351, 0.8108], ["O", 0.9943, 0.664, 0.9167], ["O", 0.2856, 0.3659, 0.9175], ["Al", 0.1545, 0.174, 0.6737], ["Al", 0.874, 0.3715, 0.8825], ["O", 0.8839, 0.0201, 0.7503], ["Al", 0.731, 0.9925, 0.7732], ["O", 0.6519, 0.3477, 0.6516], ["Ti", 0.9612, 0.935, 0.729], ["O", 0.5114, 0.0527, 0.962], ["O", 0.1482, 0.2255, 0.8667], ["Al", 0.9664, 0.1374, 0.8781], ["Ti", 0.2102, 0.2025, 0.7732], ["Al", 0.4967, 0.3422, 0.6723], ["O", 0.0029, 0.5139, 0.8602], ["Ti", 0.1626, 0.6644, 0.6801], ["O", 0.997, 0.6442, 0.8022], ["Al", 0.316, 0.1065, 0.7278], ["O", 0.2042, 0.7871, 0.7659], ["O", 0.3872, 0.2683, 0.7538], ["O", 0.3071, 0.6265, 0.7569], ["O", 0.1615, 0.0134, 0.7582], ["O", 0.0075, 0.5313, 0.9626], ["O", 0.4908, 0.4956, 0.6512], ["Ti", 0.5268, 0.5769, 0.8398], ["O", 0.2964, 0.7829, 0.85], ["O", 0.1928, 0.5152, 0.697], ["O", 0.651, 0.5062, 0.6967], ["O", 0.4286, 0.0274, 0.738], ["Al", 0.1522, 0.1854, 0.9377], ["O", 0.4852, 0.4002, 0.8682], ["O", 0.1614, 0.0644, 0.705], ["O", 0.514, 0.683, 0.6926], ["O", 0.8083, 0.6498, 0.6535], ["O", 0.7382, 0.8347, 0.7929], ["Al", 0.5981, 0.3569, 0.8905], ["Al", 0.7644, 0.9089, 0.8298], ["O", 0.7993, 0.1553, 0.9621], ["Al", 0.6745, 0.2041, 0.943], ["O", 0.2051, 0.8567, 0.962], ["O", 0.6873, 0.3801, 0.7507], ["Al", 0.723, 0.1836, 0.8368], ["Al", 0.4812, 0.6651, 0.7695], ["O", 0.721, 0.1544, 0.7571], ["O", 0.6639, 0.827, 0.6519], ["O", 0.0243, 0.0311, 0.6512], ["Ti", 0.6228, 0.1583, 0.7219], ["Ti", 0.8358, 0.4959, 0.6796], ["O", 0.5468, 0.8547, 0.76], ["Al", 0.5266, 0.8528, 0.6773], ["O", 0.8341, 0.6519, 0.9632], ["Al", 0.0735, 0.8315, 0.781], ["O", 0.9254, 0.9994, 0.851], ["Al", 0.3502, 0.5226, 0.6751], ["Al", 0.6868, 0.6967, 0.6791], ["O", 0.6927, 0.3539, 0.9651], ["Al", 0.7513, 0.6861, 0.7798], ["Ti", 0.3381, 0.0482, 0.9344], ["O", 0.8215, 0.3479, 0.9196], ["O", 0.4598, 0.5874, 0.8047], ["Ti", 0.3762, 0.9582, 0.8686], ["O", 0.3168, 0.1707, 0.9648], ["O", 0.9831, 0.5057, 0.6518], ["O", 0.4889, 0.2356, 0.7058], ["O", 0.2275, 0.2188, 0.8123], ["O", 0.3445, 0.8009, 0.702], ["O", 0.1719, 0.3312, 0.9651], ["O", 0.9139, 0.7712, 0.7583], ["Al", 0.8415, 0.5091, 0.9427], ["O", 0.9748, 0.1316, 0.9172], ["O", 0.3267, 0.6542, 0.6507], ["Ti", 0.5591, 0.4192, 0.735], ["O", 0.3454, 0.5306, 0.8607], ["O", 0.9835, 0.442, 0.7611], ["O", 0.8324, 0.1689, 0.6499], ["O", 0.8383, 0.8495, 0.9104], ["O", 0.3262, 0.3697, 0.6993], ["O", 0.1721, 0.5295, 0.8159], ["Ti", 0.1335, 0.0653, 0.8391], ["Ti", 0.3661, 0.8242, 0.7429], ["O", 0.9919, 0.6223, 0.7004], ["O", 0.3076, 0.6401, 0.9607], ["O", 0.1583, 0.3168, 0.7552], ["O", 0.2117, 0.0786, 0.9162], ["O", 0.0123, 0.0296, 0.9637], ["O", 0.315, 0.8854, 0.9097], ["O", 0.4839, 0.5128, 0.9636], ["O", 0.6606, 0.0296, 0.701], ["O", 0.4993, 0.9682, 0.6523], ["O", 0.8283, 0.826, 0.7029], ["Al", 0.8044, 0.335, 0.7721], ["O", 0.0645, 0.9231, 0.8125], ["Ti", 0.2044, 0.5925, 0.8561], ["Ti", 0.8527, 0.6986, 0.8997], ["Al", 0.8452, 0.1775, 0.6875], ["O", 0.7405, 0.0512, 0.813], ["O", 0.5938, 0.5946, 0.7545], ["O", 0.1678, 0.7982, 0.6526], ["Ti", 0.1295, 0.5809, 0.7815], ["Al", 0.855, 0.9695, 0.9395], ["O", 0.2022, 0.5947, 0.903], ["Al", 0.1622, 0.3597, 0.7175], ["O", 0.1913, 0.3425, 0.6508], ["O", 0.2712, 0.0383, 0.857], ["O", 0.6388, 0.7578, 0.8508]]}, "structure_after_r2scan": {"lattice_angstrom": [[9.228, 5.328, 0.0], [-9.228, 5.328, 0.0], [0.0, 0.0, 44.579]], "sites_fractional": [["Si", 0.9945, 0.495, 0.6143], ["Si", 0.1647, 0.8257, 0.6168], ["Si", 0.0021, 0.0024, 0.6161], ["Si", 0.1673, 0.3313, 0.614], ["Si", 0.3322, 0.6627, 0.6133], ["Si", 0.3298, 0.1654, 0.6154], ["Si", 0.4969, 0.4957, 0.6137], ["Si", 0.6656, 0.8297, 0.6148], ["Si", 0.498, 0.9909, 0.6167], ["Si", 0.6616, 0.3285, 0.6143], ["Si", 0.8275, 0.6611, 0.6166], ["Si", 0.8309, 0.1629, 0.6142], ["C", 0.1638, 0.6614, 0.6008], ["C", 0.3311, 0.9965, 0.6032], ["C", 0.1663, 0.1652, 0.5999], ["C", 0.3327, 0.4979, 0.5999], ["C", 0.4991, 0.8289, 0.6002], ["C", 0.4969, 0.3296, 0.6004], ["C", 0.6649, 0.663, 0.6011], ["C", 0.8322, 0.9962, 0.6011], ["C", 0.6622, 0.162, 0.6014], ["C", 0.8294, 0.4967, 0.6011], ["C", 0.9976, 0.8293, 0.6034], ["C", 0.9991, 0.3313, 0.601], ["Si", 0.166, 0.6657, 0.5583], ["Si", 0.3328, 0.9994, 0.5594], ["Si", 0.1667, 0.1663, 0.5582], ["Si", 0.3334, 0.4997, 0.5578], ["Si", 0.5002, 0.8328, 0.5582], ["Si", 0.4991, 0.3324, 0.5581], ["Si", 0.6666, 0.6662, 0.5584], ["Si", 0.8331, 0.9991, 0.5586], ["Si", 0.6652, 0.1654, 0.5587], ["Si", 0.8326, 0.4996, 0.5584], ["Si", 0.9995, 0.8325, 0.5594], ["Si", 0.0, 0.3332, 0.5584], ["C", 0.1667, 0.5, 0.5443], ["C", 0.3333, 0.8333, 0.5443], ["C", 0.1667, 1.0, 0.5443], ["C", 0.3333, 0.3333, 0.5443], ["C", 0.5, 0.6667, 0.5443], ["C", 0.5, 0.1667, 0.5443], ["C", 0.6667, 0.5, 0.5443], ["C", 0.8333, 0.8333, 0.5443], ["C", 0.6667, 1.0, 0.5443], ["C", 0.8333, 0.3333, 0.5443], ["C", 0.0, 0.6667, 0.5443], ["C", 0.0, 0.1667, 0.5443], ["Si", 0.1667, 0.5, 0.5018], ["Si", 0.3333, 0.8333, 0.5018], ["Si", 0.1667, 1.0, 0.5018], ["Si", 0.3333, 0.3333, 0.5018], ["Si", 0.5, 0.6667, 0.5018], ["Si", 0.5, 0.1667, 0.5018], ["Si", 0.6667, 0.5, 0.5018], ["Si", 0.8333, 0.8333, 0.5018], ["Si", 0.6667, 1.0, 0.5018], ["Si", 0.8333, 0.3333, 0.5018], ["Si", 0.0, 0.6667, 0.5018], ["Si", 0.0, 0.1667, 0.5018], ["C", 0.1667, 0.6667, 0.4876], ["C", 0.3333, 0.0, 0.4876], ["C", 0.1667, 0.1667, 0.4876], ["C", 0.3333, 0.5, 0.4876], ["C", 0.5, 0.8333, 0.4876], ["C", 0.5, 0.3333, 0.4876], ["C", 0.6667, 0.6667, 0.4876], ["C", 0.8333, 0.0, 0.4876], ["C", 0.6667, 0.1667, 0.4876], ["C", 0.8333, 0.5, 0.4876], ["C", 0.0, 0.8333, 0.4876], ["C", 0.0, 0.3333, 0.4876], ["Si", 0.1667, 0.6667, 0.4453], ["Si", 0.3333, 0.0, 0.4453], ["Si", 0.1667, 0.1667, 0.4453], ["Si", 0.3333, 0.5, 0.4453], ["Si", 0.5, 0.8333, 0.4453], ["Si", 0.5, 0.3333, 0.4453], ["Si", 0.6667, 0.6667, 0.4453], ["Si", 0.8333, 0.0, 0.4453], ["Si", 0.6667, 0.1667, 0.4453], ["Si", 0.8333, 0.5, 0.4453], ["Si", 0.0, 0.8333, 0.4453], ["Si", 0.0, 0.3333, 0.4453], ["C", 1.0, 0.5, 0.4313], ["C", 0.1667, 0.8333, 0.4313], ["C", 0.0, 0.0, 0.4313], ["C", 0.1667, 0.3333, 0.4313], ["C", 0.3333, 0.6667, 0.4313], ["C", 0.3333, 0.1667, 0.4313], ["C", 0.5, 0.5, 0.4313], ["C", 0.6667, 0.8333, 0.4313], ["C", 0.5, 1.0, 0.4313], ["C", 0.6667, 0.3333, 0.4313], ["C", 0.8333, 0.6667, 0.4313], ["C", 0.8333, 0.1667, 0.4313], ["Si", 1.0, 0.5, 0.3888], ["Si", 0.1667, 0.8333, 0.3888], ["Si", 0.0, 0.0, 0.3888], ["Si", 0.1667, 0.3333, 0.3888], ["Si", 0.3333, 0.6667, 0.3888], ["Si", 0.3333, 0.1667, 0.3888], ["Si", 0.5, 0.5, 0.3888], ["Si", 0.6667, 0.8333, 0.3888], ["Si", 0.5, 1.0, 0.3888], ["Si", 0.6667, 0.3333, 0.3888], ["Si", 0.8333, 0.6667, 0.3888], ["Si", 0.8333, 0.1667, 0.3888], ["C", 0.1667, 0.6667, 0.3747], ["C", 0.3333, 0.0, 0.3747], ["C", 0.1667, 0.1667, 0.3747], ["C", 0.3333, 0.5, 0.3747], ["C", 0.5, 0.8333, 0.3747], ["C", 0.5, 0.3333, 0.3747], ["C", 0.6667, 0.6667, 0.3747], ["C", 0.8333, 0.0, 0.3747], ["C", 0.6667, 0.1667, 0.3747], ["C", 0.8333, 0.5, 0.3747], ["C", 0.0, 0.8333, 0.3747], ["C", 0.0, 0.3333, 0.3747], ["H", 0.1667, 0.6667, 0.3507], ["H", 0.3333, 0.0, 0.3507], ["H", 0.1667, 0.1667, 0.3507], ["H", 0.3333, 0.5, 0.3507], ["H", 0.5, 0.8333, 0.3507], ["H", 0.5, 0.3333, 0.3507], ["H", 0.6667, 0.6667, 0.3507], ["H", 0.8333, 0.0, 0.3507], ["H", 0.6667, 0.1667, 0.3507], ["H", 0.8333, 0.5, 0.3507], ["H", 0.0, 0.8333, 0.3507], ["H", 0.0, 0.3333, 0.3507], ["Si", 0.0034, 0.506, 0.9996], ["Si", 0.1737, 0.8389, 0.9987], ["Si", 0.0033, 0.0042, 0.0011], ["Si", 0.1645, 0.3317, 0.002], ["Si", 0.331, 0.665, 0.9987], ["Si", 0.3332, 0.1703, 0.001], ["Si", 0.5006, 0.5053, 0.9991], ["Si", 0.6748, 0.839, 0.9973], ["Si", 0.5027, 0.0095, 0.999], ["Si", 0.6713, 0.3393, 0.0019], ["Si", 0.8343, 0.666, 0.9986], ["Si", 0.8284, 0.1662, 0.9989], ["C", 0.1699, 0.671, 0.0135], ["C", 0.3356, 0.0041, 0.0141], ["C", 0.1676, 0.1684, 0.0155], ["C", 0.3323, 0.5017, 0.0144], ["C", 0.5017, 0.8364, 0.0103], ["C", 0.5018, 0.3379, 0.0134], ["C", 0.6689, 0.6703, 0.0129], ["C", 0.8358, 0.0039, 0.014], ["C", 0.667, 0.1699, 0.0149], ["C", 0.8374, 0.5038, 0.015], ["C", 0.0031, 0.8353, 0.0125], ["C", 0.9981, 0.3349, 0.0129], ["Si", 0.1672, 0.6674, 0.0561], ["Si", 0.3337, 0.0005, 0.0564], ["Si", 0.1666, 0.1667, 0.0572], ["Si", 0.3332, 0.5007, 0.0565], ["Si", 0.5003, 0.8336, 0.0551], ["Si", 0.5003, 0.3342, 0.0562], ["Si", 0.6672, 0.6675, 0.0556], ["Si", 0.8335, 0.0006, 0.0561], ["Si", 0.6666, 0.1669, 0.0567], ["Si", 0.8343, 0.5008, 0.0567], ["Si", 0.0005, 0.8332, 0.0557], ["Si", 0.9988, 0.3333, 0.056], ["C", 0.1667, 0.5, 0.0705], ["C", 0.3333, 0.8333, 0.0705], ["C", 0.1667, 1.0, 0.0705], ["C", 0.3333, 0.3333, 0.0705], ["C", 0.5, 0.6667, 0.0705], ["C", 0.5, 0.1667, 0.0705], ["C", 0.6667, 0.5, 0.0705], ["C", 0.8333, 0.8333, 0.0705], ["C", 0.6667, 1.0, 0.0705], ["C", 0.8333, 0.3333, 0.0705], ["C", 0.0, 0.6667, 0.0705], ["C", 0.0, 0.1667, 0.0705], ["Si", 0.1667, 0.5, 0.113], ["Si", 0.3333, 0.8333, 0.113], ["Si", 0.1667, 1.0, 0.113], ["Si", 0.3333, 0.3333, 0.113], ["Si", 0.5, 0.6667, 0.113], ["Si", 0.5, 0.1667, 0.113], ["Si", 0.6667, 0.5, 0.113], ["Si", 0.8333, 0.8333, 0.113], ["Si", 0.6667, 1.0, 0.113], ["Si", 0.8333, 0.3333, 0.113], ["Si", 0.0, 0.6667, 0.113], ["Si", 0.0, 0.1667, 0.113], ["C", 0.1667, 0.6667, 0.1271], ["C", 0.3333, 0.0, 0.1271], ["C", 0.1667, 0.1667, 0.1271], ["C", 0.3333, 0.5, 0.1271], ["C", 0.5, 0.8333, 0.1271], ["C", 0.5, 0.3333, 0.1271], ["C", 0.6667, 0.6667, 0.1271], ["C", 0.8333, 0.0, 0.1271], ["C", 0.6667, 0.1667, 0.1271], ["C", 0.8333, 0.5, 0.1271], ["C", 0.0, 0.8333, 0.1271], ["C", 0.0, 0.3333, 0.1271], ["Si", 0.1667, 0.6667, 0.1695], ["Si", 0.3333, 0.0, 0.1695], ["Si", 0.1667, 0.1667, 0.1695], ["Si", 0.3333, 0.5, 0.1695], ["Si", 0.5, 0.8333, 0.1695], ["Si", 0.5, 0.3333, 0.1695], ["Si", 0.6667, 0.6667, 0.1695], ["Si", 0.8333, 0.0, 0.1695], ["Si", 0.6667, 0.1667, 0.1695], ["Si", 0.8333, 0.5, 0.1695], ["Si", 0.0, 0.8333, 0.1695], ["Si", 0.0, 0.3333, 0.1695], ["C", 1.0, 0.5, 0.1834], ["C", 0.1667, 0.8333, 0.1834], ["C", 0.0, 0.0, 0.1834], ["C", 0.1667, 0.3333, 0.1834], ["C", 0.3333, 0.6667, 0.1834], ["C", 0.3333, 0.1667, 0.1834], ["C", 0.5, 0.5, 0.1834], ["C", 0.6667, 0.8333, 0.1834], ["C", 0.5, 1.0, 0.1834], ["C", 0.6667, 0.3333, 0.1834], ["C", 0.8333, 0.6667, 0.1834], ["C", 0.8333, 0.1667, 0.1834], ["Si", 1.0, 0.5, 0.2259], ["Si", 0.1667, 0.8333, 0.2259], ["Si", 0.0, 0.0, 0.2259], ["Si", 0.1667, 0.3333, 0.2259], ["Si", 0.3333, 0.6667, 0.2259], ["Si", 0.3333, 0.1667, 0.2259], ["Si", 0.5, 0.5, 0.2259], ["Si", 0.6667, 0.8333, 0.2259], ["Si", 0.5, 1.0, 0.2259], ["Si", 0.6667, 0.3333, 0.2259], ["Si", 0.8333, 0.6667, 0.2259], ["Si", 0.8333, 0.1667, 0.2259], ["C", 0.1667, 0.6667, 0.2401], ["C", 0.3333, 0.0, 0.2401], ["C", 0.1667, 0.1667, 0.2401], ["C", 0.3333, 0.5, 0.2401], ["C", 0.5, 0.8333, 0.2401], ["C", 0.5, 0.3333, 0.2401], ["C", 0.6667, 0.6667, 0.2401], ["C", 0.8333, 0.0, 0.2401], ["C", 0.6667, 0.1667, 0.2401], ["C", 0.8333, 0.5, 0.2401], ["C", 0.0, 0.8333, 0.2401], ["C", 0.0, 0.3333, 0.2401], ["H", 0.1667, 0.6667, 0.2641], ["H", 0.3333, 0.0, 0.2641], ["H", 0.1667, 0.1667, 0.2641], ["H", 0.3333, 0.5, 0.2641], ["H", 0.5, 0.8333, 0.2641], ["H", 0.5, 0.3333, 0.2641], ["H", 0.6667, 0.6667, 0.2641], ["H", 0.8333, 0.0, 0.2641], ["H", 0.6667, 0.1667, 0.2641], ["H", 0.8333, 0.5, 0.2641], ["H", 0.0, 0.8333, 0.2641], ["H", 0.0, 0.3333, 0.2641], ["O", 0.7097, 0.5062, 0.9115], ["Al", 0.3104, 0.3463, 0.8795], ["O", 0.7274, 0.3497, 0.863], ["O", 0.7874, 0.3016, 0.6999], ["O", 0.3336, 0.1894, 0.6528], ["O", 0.0111, 0.201, 0.6986], ["O", 0.7106, 0.5426, 0.8112], ["O", 0.7048, 0.857, 0.9613], ["O", 0.8573, 0.1896, 0.8667], ["O", 0.5535, 0.0453, 0.8537], ["O", 0.8733, 0.6563, 0.8588], ["O", 0.528, 0.1818, 0.9142], ["Ti", 0.8531, 0.5194, 0.8318], ["Al", 0.3207, 0.4781, 0.9468], ["Ti", 0.1752, 0.6828, 0.9317], ["O", 0.7854, 0.3069, 0.8112], ["O", 0.9959, 0.6531, 0.9164], ["O", 0.2843, 0.3523, 0.9175], ["Al", 0.1544, 0.1701, 0.6744], ["Al", 0.8736, 0.3504, 0.8827], ["O", 0.9243, 0.0162, 0.7553], ["Al", 0.7403, 0.972, 0.7731], ["O", 0.6507, 0.339, 0.6515], ["Ti", 0.9658, 0.9075, 0.7288], ["O", 0.5093, 0.0469, 0.9624], ["O", 0.1498, 0.2051, 0.8655], ["Al", 0.9689, 0.1169, 0.878], ["Ti", 0.1582, 0.1575, 0.7696], ["Al", 0.4959, 0.3296, 0.6722], ["O", 0.006, 0.4909, 0.8607], ["Ti", 0.152, 0.6547, 0.68], ["O", 0.999, 0.621, 0.8021], ["Al", 0.3087, 0.0819, 0.7283], ["O", 0.208, 0.7627, 0.7665], ["O", 0.363, 0.2396, 0.7528], ["O", 0.3114, 0.6072, 0.7563], ["O", 0.1574, 0.9741, 0.756], ["O", 0.0088, 0.526, 0.9624], ["O", 0.4892, 0.4869, 0.6516], ["Ti", 0.5245, 0.5527, 0.8399], ["O", 0.2963, 0.7644, 0.8504], ["O", 0.1855, 0.5058, 0.6962], ["O", 0.6417, 0.4842, 0.6976], ["O", 0.4302, 0.01, 0.7389], ["Al", 0.1573, 0.174, 0.939], ["O", 0.4837, 0.3778, 0.8682], ["O", 0.1527, 0.0492, 0.7056], ["O", 0.5041, 0.6654, 0.693], ["O", 0.8009, 0.6401, 0.6541], ["O", 0.7417, 0.81, 0.7919], ["Al", 0.6018, 0.3423, 0.8907], ["Al", 0.7666, 0.881, 0.8293], ["O", 0.7991, 0.1527, 0.9626], ["Al", 0.674, 0.1959, 0.9436], ["O", 0.2064, 0.8489, 0.9617], ["O", 0.6681, 0.3364, 0.7519], ["Al", 0.7245, 0.1557, 0.8366], ["Al", 0.4837, 0.6438, 0.7693], ["O", 0.7296, 0.1304, 0.7569], ["O", 0.6554, 0.8138, 0.6521], ["O", 0.0239, 0.0288, 0.6516], ["Ti", 0.6192, 0.1401, 0.7232], ["Ti", 0.8269, 0.4813, 0.6799], ["O", 0.5537, 0.8342, 0.7596], ["Al", 0.5052, 0.8253, 0.6745], ["O", 0.8347, 0.6455, 0.9629], ["Al", 0.0719, 0.8027, 0.7804], ["O", 0.9261, 0.9768, 0.8509], ["Al", 0.3407, 0.5062, 0.6742], ["Al", 0.6763, 0.6808, 0.6793], ["O", 0.6929, 0.348, 0.9649], ["Al", 0.7495, 0.657, 0.7793], ["Ti", 0.3381, 0.0348, 0.9349], ["O", 0.8206, 0.3386, 0.9196], ["O", 0.4617, 0.5698, 0.8049], ["Ti", 0.3746, 0.941, 0.8684], ["O", 0.3125, 0.1623, 0.9642], ["O", 0.9801, 0.4997, 0.6521], ["O", 0.4792, 0.2149, 0.7057], ["O", 0.193, 0.1873, 0.8079], ["O", 0.337, 0.7876, 0.7022], ["O", 0.1702, 0.3237, 0.9649], ["O", 0.9108, 0.74, 0.7575], ["Al", 0.8416, 0.5009, 0.9431], ["O", 0.9778, 0.1166, 0.917], ["O", 0.3336, 0.655, 0.6511], ["Ti", 0.5406, 0.3826, 0.7365], ["O", 0.3454, 0.5096, 0.861], ["O", 0.9785, 0.4223, 0.7609], ["O", 0.8306, 0.1661, 0.6497], ["O", 0.8415, 0.8358, 0.9097], ["O", 0.3094, 0.3498, 0.6985], ["O", 0.1747, 0.5122, 0.8162], ["Ti", 0.1281, 0.0417, 0.8371], ["Ti", 0.3684, 0.8027, 0.7429], ["O", 0.9853, 0.6134, 0.7007], ["O", 0.3039, 0.6327, 0.9607], ["O", 0.1536, 0.3083, 0.7547], ["O", 0.2131, 0.0664, 0.9159], ["O", 0.0139, 0.0203, 0.9639], ["O", 0.3164, 0.8741, 0.9092], ["O", 0.4808, 0.5085, 0.9632], ["O", 0.6609, 0.0218, 0.7012], ["O", 0.4954, 0.9602, 0.6523], ["O", 0.8176, 0.8084, 0.7047], ["Al", 0.8015, 0.3087, 0.7725], ["O", 0.0587, 0.8969, 0.8111], ["Ti", 0.2068, 0.5746, 0.8574], ["Ti", 0.8553, 0.6847, 0.8988], ["Al", 0.8399, 0.1686, 0.687], ["O", 0.7428, 0.024, 0.813], ["O", 0.5891, 0.5648, 0.755], ["O", 0.1646, 0.7931, 0.6532], ["Ti", 0.1303, 0.557, 0.7816], ["Al", 0.8596, 0.9547, 0.9393], ["O", 0.2063, 0.5826, 0.9038], ["Al", 0.1535, 0.352, 0.7173], ["O", 0.1904, 0.3402, 0.6505], ["O", 0.2721, 0.0219, 0.8547], ["O", 0.6425, 0.7323, 0.8509]]}, "definitions": "The barrier for holes is the channel's valence edge less the insulator's, and that for electrons is the insulator's conduction edge less the channel's. By our own rule, the glass's valence edge passes over one filled level for every 20 anions, which in oxides usually puts it 0.2 to 0.7 eV under the highest, and with nitrogen can put it further. Its conduction edge passes over up to as many empty levels that are spread over fewer than ten atoms.", "run_times": ["r²SCAN and HSE06 on the channel's crystal (8 atoms): 8 s on 16 vCPUs (Intel Xeon).", "melt, quench and vibrations of the glass with PET-MAD, 6 runs (116 atoms): 2,642 to 3,675 s each on 4 vCPUs (AMD EPYC).", "r²SCAN relaxation of the glass in the DFT code, 6 runs (116 atoms): 158 to 396 s each on 16 vCPUs (AMD EPYC, Intel Xeon).", "levels of the glass in the DFT code, once with HSE06 and twice with dielectric-dependent PBE0, 6 runs (116 atoms): 231 to 496 s each on 16 vCPUs (AMD EPYC, Intel Xeon).", "melt and quench of the insulator on the channel with PET-MAD, 10 runs (288 atoms): 1,000 to 1,535 s each on 16 vCPUs (AMD EPYC, Intel Xeon).", "r²SCAN relaxation of the stack in the DFT code, 10 runs (384 atoms): 175 to 485 s each on 16 vCPUs (AMD EPYC, Intel Xeon)."]}